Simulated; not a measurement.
{"step": "CH2OH* → CH2* + OH*", "face": "RhAl(110)", "about": "Part of a network of reactions for the thermal atomic layer deposition of RhAl on itself. The slab was cut from the crystal at rev-vdW-DF2's lattice (a = 2.990 Å), and is 6.4 Å thick, with its lowest 50% of atoms held and Al and Rh outermost. In rev-vdW-DF2 it had the lowest surface energy of 8 endings of 5 low-index faces that aren't polar, each in its smallest cell, at chemical potentials midway between those of the film's equilibria with its two neighbouring solids. In rev-vdW-DF2's tests of this slab with Cl, CO and an adatom, a finer k-mesh than the energies' moved an energy of adsorption by up to 0.04 eV (2.3%), a wider cell (where the site was the same) by 0.009 eV (0.5%), and more held layers by 0.06 eV (3.7%), where the percentages are of those energies' mean size.", "method": "Plane-wave PAW DFT in our DFT code. rev-vdW-DF2 made the structures and vibrations, from starts that learned potentials proposed, and r²SCAN+rVV10, optB88-vdW and RPBE are single points on those structures. optB88-vdW is close kin to rev-vdW-DF2, so their agreement shows little, and RPBE has no dispersion, so it binds large fragments too weakly. A star marks what is adsorbed. Each fragment is alone in its cell on a clean face, where a film that grows is crowded and rough. Energies are electronic, with no zero-point energy unless they say so. The slab is Al32Rh32, with its lowest 32 atoms held, in a cell of 1.01 nm² by 22.5 Å, with a dipole correction. Its k-mesh is 2×2 shifted for structures and 3×3 for energies, which are extrapolated from a Gaussian smearing of 0.2 eV. Each energy had a search for lower electronic states. rev-vdW-DF2's also tested for a magnet, and the other methods have spin only where it found one. Wavenumbers are with the slab held still, so by the reduced mass the stretch of a bond to one of its atoms is too low, by up to about half where that atom is much the lighter. Reactants and products are each at their lowest found, and apart, from runs that aren't among those timed here. Atoms count as bonded within 1.22 times the sum of their covalent radii plus 0.1 Å, and hollows of different stacking aren't told apart.", "search": "The learned potential PET-MAD began 18 scans and 40 guesses with the bonds half made, and refined the lowest, which it also tried at 24 other places. Another learned potential climbed from 32 copies of the lowest tops. DFT tried 3 of the lowest paths, and a lower one may exist. Moves between sites and conformers are taken to be faster than the step. One calculator jumped between all these structures, which is the likely cause of any warning on its trajectory's energy.", "known_errors": ["Against 15 barriers of small molecules on Ru, Rh, Ir and NiAl, derived from measurements (three are those of functionals that match molecular beams, one of them RPBE), the mean absolute error was 0.41 eV (46% of the mean size) in rev-vdW-DF2, 0.50 (55%) in r²SCAN+rVV10, 0.35 (39%) in optB88-vdW and 0.16 (18%) in RPBE. On average rev-vdW-DF2 put the 7 from the gas 0.56 eV (77%) too low, the 5 splittings on the surface 0.29 eV (31%) too low and the 3 recombinations 0.28 eV (22%) too high. In rev-vdW-DF2, 29 differences between them of over 0.2 eV (0.87 on average) were 58% off, and 86% had the right sign. So rev-vdW-DF2 missed our pass mark (0.2 eV and 25%, with differences under 50% off and 85% right in sign). RPBE met it. Trends between faces are barely tested. No measured case had a halogen, a precursor or a large ligand, or was on Mo or a silicide.", "A random 162 steps were searched again on PET-MAD alone, about three times as hard and from another seed. In rev-vdW-DF2 its top was over 0.1 eV lower (about 14% of a typical barrier) in 24, and that much higher in 11. Only 10 of the lower ones were converged saddles that lead to the products, and those were at most 0.5 eV lower.", "As a test of the program alone, VASP made r²SCAN+rVV10 single points on the same structures for 1099 steps of smaller fragments without spin. Its barriers differed from our DFT code's by a mean 0.004 eV (0.6% of their mean size), and by at most 0.03."], "outcome": "The top is a saddle that was converged on DFT's forces, with a negative curvature along its mode. DFT relaxations from its two sides gave the structures before and after it. Those could stop at 0.05 eV/Å, so either may be a shelf and no true minimum.", "top_above_the_reactants_eV": {"rev-vdW-DF2": 0.53, "r²SCAN+rVV10": 0.54, "optB88-vdW": 0.49, "RPBE": 0.57, "range": "0.08 eV, 15% of their mean size (0.05 eV without RPBE)"}, "reaction_energy_eV": {"rev-vdW-DF2": -0.38, "r²SCAN+rVV10": -0.45, "optB88-vdW": -0.38, "RPBE": -0.21, "range": "0.24 eV, 68% of their mean size (0.07 eV without RPBE)", "signs": "agree"}, "rates": {"about": "By transition-state theory, at kT/h over the highest in free energy of the top and the two sides, with no tunnelling, diffusion or count of equivalent paths. Where two fragments meet, a constant is per site, and is to be multiplied by both coverages. The adsorbate's atoms vibrate harmonically on a rigid slab, with imaginary modes and those under 50 cm⁻¹ raised to that, which understates the entropy of what is loosely bound.", "°C": [200, 300, 400], "forward": {"rev-vdW-DF2_zero_point_change_to_the_top_eV": -0.1, "rev-vdW-DF2_prefactor_over_the_top_at_300_°C_per_s": "8.6e+12", "log10_rate_constant_per_s": {"rev-vdW-DF2": [8.2, 9.1, 9.7], "r²SCAN+rVV10": [8.2, 9.0, 9.7], "optB88-vdW": [8.6, 9.5, 10.0], "RPBE": [7.8, 8.7, 9.4], "range": [0.8, 0.8, 0.6], "range_without_RPBE": [0.4, 0.5, 0.3]}}, "backward": {"rev-vdW-DF2_zero_point_change_to_the_top_eV": 0.03, "rev-vdW-DF2_prefactor_over_the_top_at_300_°C_per_s": "9.7e+12", "log10_rate_constant_per_s": {"rev-vdW-DF2": [2.9, 4.7, 5.9], "r²SCAN+rVV10": [2.1, 4.0, 5.4], "optB88-vdW": [3.4, 5.1, 6.3], "RPBE": [4.3, 5.8, 6.9], "range": [2.2, 1.8, 1.5], "range_without_RPBE": [1.3, 1.1, 0.9]}}}, "in_rev-vdW-DF2": {"apart": {"CH2OH*": "C to 1 Rh; O to 1 Al", "CH2*": "C to 1 Al and 2 Rh", "OH*": "O to 2 Al and 1 Rh"}, "along_the_path": {"before": {"eV_against_the_top_on_the_structures_mesh": -0.5, "parting_C1–O4_Å": 1.51, "bonded": "C to 1 Rh; O to 1 Al"}, "top": {"eV_against_the_top_on_the_structures_mesh": 0.0, "parting_C1–O4_Å": 2.14, "bonded": "C to 1 Rh; O to 1 Al"}, "after": {"eV_against_the_top_on_the_structures_mesh": -0.16, "parting_C1–O4_Å": 2.97, "bonded": "C to 1 Rh; O to 1 Al and 1 Rh"}}, "at_the_top": {"bonds_to_the_slab_Å": {"C1–Rh(s)": [1.96], "O4–Al(s)": [1.83]}, "own_bonds_Å": {"C1–H2": 1.1, "C1–H3": 1.1, "O4–H5": 0.98}, "bader_charge_e": -0.73, "bader_charges_e": {"C1": -0.12, "H2": 0.05, "H3": 0.05, "O4": -1.25, "H5": 0.55}, "work_function_eV": {"clean": 5.05, "with_it": 4.49}, "d_band_centre_of_the_bonded_atoms_when_clean_eV": -1.61, "largest_move_of_a_slab_atom_Å": 0.14, "wavenumbers_cm-1": "239i 93 156 168 443 502 559 643 690 696 966 1353 2987 3070 3611", "structure_Å": "C1 0.00 0.00 1.85; H2 -0.29 -0.88 2.44; H3 0.24 0.86 2.49; O4 -2.05 0.60 1.77; H5 -2.69 0.37 2.47; Rh(s) 0.46 -0.12 -0.05; Al(s) -2.17 -0.13 0.10"}}, "run_times": ["a search for a fragment's poses with the learned potential PET-MAD (69 atoms): 197 s on 16 vCPUs (Intel Xeon).", "a search for a step's saddles with the learned potential PET-MAD (69 atoms): 770 s on 16 vCPUs (AMD EPYC).", "rev-vdW-DF2 search for a saddle and its ends in our DFT code, with the learned potential PET-MAD choosing the steps (69 atoms): 491 s on 16 vCPUs (AMD EPYC).", "rev-vdW-DF2 relaxation of a slab in our DFT code (64 atoms): 21 s on 16 vCPUs (AMD EPYC).", "rev-vdW-DF2 single point on a slab in our DFT code, with a search for lower electronic states, 3 runs (64 to 69 atoms): 12 to 217 s each on 16 vCPUs (AMD EPYC).", "r²SCAN+rVV10 single point on a slab in our DFT code, with a search for lower electronic states, 2 runs (64 to 69 atoms): 55 to 130 s each on 16 vCPUs (AMD EPYC, Intel Xeon).", "optB88-vdW single point on a slab in our DFT code, with a search for lower electronic states, 2 runs (64 to 69 atoms): 19 to 26 s each on 16 vCPUs (AMD EPYC).", "RPBE single point on a slab in our DFT code, with a search for lower electronic states, 2 runs (64 to 69 atoms): 16 to 102 s each on 16 vCPUs (AMD EPYC, Intel Xeon).", "searches for saddles and their ends with a learned potential, and not DFT (69 atoms): 6 s on one shared H100.", "rev-vdW-DF2 force constants of an adsorbate by finite differences in our DFT code (69 atoms): 606 s on 16 vCPUs (AMD EPYC)."]}